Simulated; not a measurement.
{"formula": "CeGe2O6", "space_group": "C2/c", "property": "effective masses", "method": {"name": "r²SCAN without spin–orbit coupling or phonons, as the bare bands' conductivity masses, averaged over each edge's carriers at 300 K", "program": "The DFT code and BoltzTraP2 26.3.1"}, "notes": ["A carrier's mass is the harmonic mean over directions.", "The distance to the next band is the least at one k-point, among the states within 0.1 eV of the edge.", "A density-of-states mass gives the effective density of states at 300 K, and can lie under the conductivity mass where a band isn't parabolic.", "Values are capped at 50 mₑ. A heavier mass is only rough, and the interpolation's noise can make it far too light.", "Coordinates of k are in the reciprocal axes of the conventional cell.", "The remaining notes are on the crystal's structure and ground state.", "The gap in r²SCAN is typically 20 to 30% too narrow, by our tests."], "caution": "Some of these results are doubtful; see the notes after them.", "values": {"electron_mass_mₑ": "over 50", "electron_masses_by_direction_mₑ": {"along c": "over 50", "along b": "over 50", "normal to the bc plane": "over 50"}, "electron_density_of_states_mass_mₑ": 38, "effective_density_of_conduction_states_at_300_K_per_cm3": 5.9e+21, "conduction_bottom_at": "zone-boundary point k = (0.5, 0.5, 0)", "distance_to_the_next_conduction_band_eV": 0.0, "hole_mass_mₑ": 11, "hole_masses_by_direction_mₑ": {"at 2° from c": 7.6, "along b": 8.9, "at 2° from the normal to the bc plane": 34}, "hole_density_of_states_mass_mₑ": 16, "effective_density_of_valence_states_at_300_K_per_cm3": 1.6e+21, "valence_top_at": "near k = (0, 0.48, 0)", "distance_to_the_next_valence_band_eV": 0.02}, "structure": {"cell": {"a": 10.496, "b": 9.821, "c": 5.689, "beta": 108.33}, "sites": [["Ce", "4e", 0, 0.124, 0.25], ["Ge", "8f", 0.2007, 0.4235, 0.2384], ["O", "8f", 0.1229, 0.0579, 0.6447], ["O", "8f", 0.1339, 0.4859, 0.4639], ["O", "8f", 0.1501, 0.2544, 0.1993]], "relaxed_in": "r²SCAN", "starting_structure": "a calculated one from the Alexandria database"}, "ground_state": {"method": "r²SCAN", "program": "dft", "energy_above_hull_meV_per_atom": 112, "magnetic_order": "none"}, "notes_on_the_results": {"notes": ["The conduction band comes within 0.02 eV of its bottom at a point near k = (0, 0.48, 0) too.", "Electrons, whose edge lies at the zone-boundary point k = (0.5, 0.5, 0): 87 mₑ along c, 2600 along b and 5700 normal to the bc plane, with a harmonic mean of 250. Their band comes within 0.02 eV of that edge at a point near k = (0, 0.48, 0), where the gap counts as direct. Their density-of-states mass, with all bands and valleys, is 38.0 mₑ. At the edge's own wavevector, the next band lies 0.05 eV higher. Among the states within 0.1 eV of the edge, that vertical distance falls to zero.", "The gap of these bands, 2.31 eV, is well under HSE06's with spin–orbit coupling, 3.87, so their edges may be other states than the real ones, or have other shapes.", "The conduction band may be cerium's 4f, which r²SCAN misplaces."], "on_the_method": {"known_error": "We have no test on bands as narrow as its electrons' and holes', whose masses depend strongly on the functional, and whose real carriers often hop as small polarons."}}, "run_times": {"this_property": ["r²SCAN single point with band energies, 5 runs (18 atoms, 36 k-points): from 12 s (bands at 60 k-points) to 26 s (bands at 320 k-points) on 16 vCPUs (Intel Xeon), summing to 88 s.", "r²SCAN single point with band energies (18 atoms, 36 k-points, bands at 1 k-point): 7 s on 4 vCPUs (Intel Xeon).", "BoltzTraP2, band interpolation and Boltzmann transport (18 atoms, 19 bands, 541 irreducible k-points): 7 s on 4 vCPUs (AMD EPYC).", "Together these used 24 vCPU-minutes."]}}